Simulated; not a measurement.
{"formula": "Cu2(NO3)4·5H2O", "space_group": "C2/c", "property": "Bader charges", "method": {"name": "r²SCAN+U+rVV10 (U = 3 eV on Cu), with Bader's analysis of the density", "program": "our DFT code", "known_error": "In our tests on over 100 crystals, our DFT code's and VASP's mean charges of an element differed by 0.01 e in the median, and by about 0.3 e at most, in perchlorates, where our DFT code's match a calculation with all the electrons."}, "notes": ["Sites are numbered by element in the order of the structure's list, and are given only where an element's atoms differ by 0.05 e or more.", "A Bader charge is not an oxidation state: in a salt it's usually smaller, and in an alloy it also counts how the atoms share the space.", "Our own script averages the atoms' charges, and gives any maximum of the density on a bond between two like atoms of a non-metal or metalloid to those atoms.", "The remaining notes are on the crystal's structure and ground state.", "In our tests on ten oxides and oxychlorides of divalent Cu, the gap in r²SCAN with a U missed measured ones by 0.4 eV on average, and was from 1.0 too narrow to 0.4 too wide.", "r²SCAN+U+rVV10 can choose the wrong magnetic order, or give one to a crystal that really has none."], "caution": "The crystal's structure or ground state is in some doubt; see the notes after the results.", "structure": {"cell": {"a": 21.935, "b": 4.868, "c": 15.524, "beta": 133.57}, "sites": [["Cu", "8f", 0.124, 0.0168, 0.0107], ["N", "8f", 0.0964, 0.4242, 0.5871], ["N", "8f", 0.17, 0.0268, 0.3879], ["H", "8f", -0.0001, 0.2224, 0.823], ["H", "8f", 0.0309, 0.0608, 0.624], ["H", "8f", 0.0494, 0.4127, 0.2972], ["H", "8f", 0.2255, 0.3762, 0.8392], ["H", "8f", 0.2327, 0.3027, 0.3331], ["O", "4e", 0, 0.5305, 0.25], ["O", "8f", 0.006, 0.0471, 0.8614], ["O", "8f", 0.0755, 0.4354, 0.1283], ["O", "8f", 0.0883, 0.1594, 0.5845], ["O", "8f", 0.1255, 0.4826, 0.047], ["O", "8f", 0.1573, 0.2668, 0.3986], ["O", "8f", 0.1572, 0.1691, 0.9284], ["O", "8f", 0.1954, 0.0292, 0.839], ["O", "8f", 0.2423, 0.0204, 0.6589]], "relaxed_in": "r²SCAN+U+rVV10 (U = 3 eV on Cu)", "starting_structure": "a calculated one from the Materials Project"}, "values": {"mean_charges_e": {"Cu": 1.3, "N": 0.9, "H": 0.65, "O": -0.74}, "charges_of_unlike_sites_e": {"O1": -1.22, "O2": -1.22, "O3": -0.49, "O4": -0.61, "O5": -0.55, "O6": -0.54, "O7": -0.56, "O8": -0.54, "O9": -1.2}, "mean_basin_volumes_Å3": {"Cu": 9.7, "N": 5.4, "H": 1.7, "O": 14.3}}, "ground_state": {"method": "r²SCAN+U+rVV10", "program": "our DFT code", "energy_above_hull_meV_per_atom": 0, "magnetic_order": "antiferromagnetic", "kind_of_order_is_decided_in_this_method": false}, "notes_on_the_results": {"notes": ["The remaining notes are on the crystal's structure and ground state.", "The magnetic order is undecided, since the lowest states are too close to rank with confidence."]}, "run_times": {"this_property": ["Our DFT code, r²SCAN+U+rVV10 single point with Bader charges (66 atoms, 81 k-points, spin-polarised): 4.1 min on 16 vCPUs (AMD EPYC)."]}}